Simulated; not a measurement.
{"material": "amorphous Ni₇₆P₁₄Ta₁₀", "nominal_atomic_percent": {"Ni": 76.0, "P": 14.0, "Ta": 10.0}, "how_its_cells_were_made": "The learned potential PET-MAD-S 1.6 cooled 6 melts of about 100 atoms (starting temperature 1900 to 2100 K) at 20 to 23 K/ps, with its pressure corrected to DFT's, to 45% of their starting temperature, and then to 300 K in a few ps. VASP, in r²SCAN at one k-point, with collinear spin from a ferromagnetic start, then relaxed each glass's atoms and volume at 0 K. So fast a quench leaves more disorder than a real glass has, and the composition may really crystallise or unmix.", "cell": "Number 2 of 6. One cell's values scatter about the glass's.", "atoms_in_the_cell": {"Ni": 76, "P": 14, "Ta": 10}, "structure": {"method": "A learned potential's quench, relaxed in r²SCAN by VASP.", "cubic_cell_side_angstrom": 10.447, "positions_angstrom": {"Ni": [[0.13, 1.98, 5.67], [8.47, 6.85, 1.64], [6.56, 6.51, 8.63], [1.45, 4.51, 0.9], [5.67, 3.2, 0.98], [7.44, 9.07, 0.9], [8.77, 0.28, 10.13], [0.34, 7.88, 5.05], [3.88, 0.98, 0.2], [0.07, 3.74, 9.17], [6.45, 8.45, 4.78], [5.28, 2.28, 9.03], [8.45, 5.06, 8.65], [3.17, 4.93, 5.24], [9.76, 9.08, 1.3], [1.88, 4.0, 3.32], [4.71, 6.4, 1.31], [0.45, 10.0, 6.42], [2.9, 9.32, 6.77], [1.78, 1.51, 3.73], [5.58, 4.31, 5.33], [8.44, 2.37, 4.52], [6.36, 7.56, 2.54], [3.43, 2.58, 2.04], [0.67, 6.98, 1.18], [9.39, 4.91, 0.53], [4.37, 7.33, 9.35], [1.44, 8.72, 2.67], [1.41, 3.42, 7.3], [8.68, 0.72, 6.35], [5.87, 9.88, 2.72], [2.91, 7.45, 5.28], [1.89, 7.67, 9.61], [4.13, 2.36, 4.77], [2.67, 6.2, 2.64], [2.11, 9.72, 0.53], [8.09, 4.55, 5.81], [8.31, 6.65, 4.22], [5.01, 8.15, 6.82], [4.89, 4.79, 9.54], [6.66, 6.33, 6.14], [1.7, 10.01, 8.58], [1.46, 1.48, 10.26], [6.51, 9.99, 6.68], [8.65, 8.86, 5.58], [6.39, 4.21, 7.67], [9.78, 2.32, 0.6], [3.38, 0.16, 2.54], [4.78, 8.98, 0.72], [4.45, 5.85, 7.16], [0.6, 8.02, 7.64], [2.46, 5.36, 8.7], [0.45, 0.53, 1.91], [8.71, 2.9, 7.43], [9.14, 6.79, 6.85], [2.86, 1.54, 8.43], [6.66, 9.03, 9.1], [8.99, 9.41, 8.0], [7.18, 0.35, 4.45], [10.12, 2.78, 3.0], [6.34, 0.69, 0.18], [8.01, 3.42, 1.89], [3.02, 3.27, 9.88], [6.71, 5.15, 2.93], [2.33, 1.1, 6.19], [1.28, 5.94, 6.58], [6.2, 2.61, 3.48], [7.29, 0.96, 8.37], [6.99, 5.26, 0.4], [10.3, 5.48, 2.84], [0.05, 4.31, 5.04], [8.2, 9.0, 3.19], [2.14, 9.72, 4.57], [4.45, 4.42, 3.12], [4.61, 1.03, 6.95], [3.93, 8.34, 3.08]], "P": [[1.33, 2.48, 1.71], [1.4, 6.03, 4.39], [2.07, 3.02, 5.26], [9.95, 7.72, 3.05], [5.21, 1.31, 2.01], [7.35, 8.04, 7.24], [0.07, 9.36, 9.73], [9.95, 4.74, 7.13], [6.35, 7.34, 0.2], [3.72, 4.56, 1.02], [2.87, 7.32, 7.64], [0.57, 5.84, 9.77], [2.9, 7.77, 1.1], [8.61, 4.45, 3.73]], "Ta": [[10.03, 0.06, 4.17], [4.56, 10.11, 4.93], [8.08, 0.95, 2.09], [6.58, 2.18, 6.14], [5.0, 6.52, 4.32], [7.72, 2.94, 9.79], [3.94, 3.49, 7.31], [10.35, 1.29, 8.27], [4.37, 9.93, 8.8], [9.0, 7.32, 9.65]]}}, "density": {"method": "The volume that VASP's r²SCAN gave after the learned potential's quench.", "known_error": "Against 31 measured amorphous metals it was 3% high on average, and its root-mean-square error in a change was 9%.", "g_per_cm3": 9.76}}